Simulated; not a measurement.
{"formula": "Na3SiSe4", "space_group": "P2_1/c", "property": "point defect", "of": {"defect": "Br on Se's site", "site": ["Se", "4e", 0.1403, 0.6808, 0.5753]}, "method": {"name": "HSE06 supercell at one k-point, with the atoms held where r²SCAN+rVV10 left them after a search in PBEsol, and corrected for its size", "program": "VASP 6.6.1, with our DFT code for the band gap and the permittivities, and pydefect 0.10.1 for the correction"}, "notes": ["Only the nearest neighbours are listed, so longer bonds may be left out.", "The remaining notes are on the crystal's structure and ground state.", "The gap in r²SCAN+rVV10 is typically 20 to 30% too narrow, by our tests."], "caution": "Some of these results are doubtful; see the notes after them.", "structure": {"cell": {"a": 7.256, "b": 16.859, "c": 13.624, "beta": 98.96}, "sites": [["Na", "4e", 0.0137, 0.202, 0.2848], ["Na", "4e", 0.0537, 0.5505, 0.7185], ["Na", "4e", 0.2468, 0.0659, 0.5004], ["Na", "4e", 0.2972, 0.6703, 0.9913], ["Na", "4e", 0.4278, 0.6118, 0.4788], ["Na", "4e", 0.4272, 0.1727, 0.7675], ["Si", "4e", 0.1128, 0.2243, 0.0277], ["Si", "4e", 0.3923, 0.5265, 0.231], ["Se", "4e", 0.058, 0.1812, 0.6365], ["Se", "4e", 0.1403, 0.6808, 0.5753], ["Se", "4e", 0.139, 0.5662, 0.1266], ["Se", "4e", 0.1975, 0.1077, 0.1177], ["Se", "4e", 0.3233, 0.0323, 0.8674], ["Se", "4e", 0.3362, 0.2341, 0.4431], ["Se", "4e", 0.4072, 0.5431, 0.8469], ["Se", "4e", 0.4791, 0.1512, 0.2202]], "relaxed_in": "r²SCAN+rVV10", "starting_structure": "a calculated one from the Materials Project"}, "values": {"host_band_gap_eV": 2.73, "stable_charges": null, "transition_levels": [{"charges": "+1/-1", "above_valence_band_eV": null, "below_conduction_band_eV": null}]}, "ground_state": {"method": "r²SCAN+rVV10", "program": "our DFT code", "energy_above_hull_meV_per_atom": 1, "magnetic_order": "none"}, "notes_on_the_results": {"notes": ["Charges from +1 to −1 were calculated, in a supercell of 128 atoms whose images lie 14.4 Å apart. There, at one mean-value k-point, away from Γ, VASP relaxed 13 defect structures with PBEsol, and then, with r²SCAN+rVV10, the best at each charge that the defect held. A relaxation stops, often at its first step in the second functional, once it is predicted to gain under 4 meV more in the first or 8 meV in the second, and that gain is counted. One that runs out of steps may have up to 50 meV left. The size correction (after Kumagai and Oba) uses a static permittivity of 8.1 to 8.5 by axis. Of three sites it is on the one that is lowest at a charge of +1, by 0.01 and 0.62 eV in PBEsol. Its other charges were started only there, and on another site its levels may differ. Of the eight sites that Se has, only three were calculated.", "VASP then ran HSE06 on three of the defect's structures and on the perfect cell, with the atoms held. Those are the states that were stable in r²SCAN or might become so, and the hybrid hasn't tested any other charge. The valence-band top is the perfect cell's highest level, moved by r²SCAN's step from its k-point to the true top, and the gap of 2.7 eV is HSE06's by our DFT code.", "The study in r²SCAN has these doubts. At a charge of −1, but for the move of the conduction-band bottom to HSE06's, electrons are bound hardly more deeply than in the perfect crystal, if at all, and may lie on the host. So that charge isn't counted. Whether a charge more negative than +1 is stable isn't known, since that turns on an energy that this method can't give. The hybrid ran only on its structures, so a level beside a charge of −1 isn't settled here either.", "As the Fermi level rises through the gap, the defect's charge seems to go from +1 to −1. (+1/−1) isn't settled, and came out 1.31 eV above the valence-band top and 1.42 eV below the conduction-band bottom. It takes more than one electron at once (negative U), and there the charge 0 lies 0.19 eV higher.", "Counting from the valence-band top, the study from r²SCAN+rVV10's energies, in the same gap, has (+1/−1) at 1.18 eV. Not all of that study's levels are settled.", "At a charge of +1, it has 1 Si at 2.38 Å, where Se had 1 Si at 2.25 Å. At a charge of −1, it has 1 Si at 2.57 Å and 3 Na at 2.97 Å, where Se had 1 Si at 2.25 Å and 3 Na at 2.88 to 3.07 Å, and lies 0.7 Å off the site, and one Na atom has moved 1.3 Å off its site.", "HSE06 often makes so wide a gap too narrow, by a few tenths of an eV or, in the widest, by over 2 eV, so levels may lie further from one edge or both than is given, and one just inside the true gap may be missed."], "on_the_method": {"known_error": "Twenty donors' levels were 0.13 eV from measured ones on average, but the eight deeper than 0.1 eV were 0.3 off and the worst 1.2."}}, "run_times": {"this_property": ["Our DFT code, r²SCAN single point, 2 runs (64 atoms): 12 s (8 k-points) and 80 s (36 k-points) on 16 vCPUs.", "Our DFT code, r²SCAN single point with band energies, 3 runs (64 atoms): from 56 s (16 k-points, bands at 4 k-points) to 1.8 min (8 k-points, bands at 34 k-points) on 16 vCPUs (Intel Xeon), summing to 4.2 min.", "Our DFT code, HSE06 single point with band energies (64 atoms, 3 k-points, bands at 2 k-points): 11 min on 32 vCPUs (Intel Xeon).", "Our DFT code, r²SCAN DFPT Γ-point phonons, permittivity and Born charges with their ground state (64 atoms, 12 k-points, further k-points of its own for the field's response): 11 min on 16 vCPUs (AMD EPYC).", "pydefect, finite-size charge corrections, 14 runs: 2 to 4 s each on 4 vCPUs, summing to 35 s.", "Its runs, timed or not, include those on the perfect crystal, and the semilocal search for the defect's structures."]}}